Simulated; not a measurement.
{"material": "amorphous Ge₀.₇Hf₀.₃O₁.₇₁N₀.₁₉ on InP", "family": "amorphous insulators on silicon, germanium and other cubic channels", "design": {"channel": "InP", "host": "Ge", "guest": "Hf", "share": 0.3, "nitrogen": 0.1}, "what": "one periodic stack of amorphous Ge₀.₇Hf₀.₃O₁.₇₁N₀.₁₉ and InP(001), with two interfaces", "formula": "Hf16In48Ge37N12O100P40", "method": "A stack is periodic, with two abrupt interfaces on InP(001), and has no native oxide, interlayer, hydrogen or fixed charge. Both of the channel's faces end in In. The insulator has just enough extra anions to take the electrons of the faces' cut bonds. The insulator was melted and quenched between the faces by the learned potential PET-MAD, with every mass set to 25 u, under restraints that keep the channel whole, its back bonds free of anions, the anions apart and the film unpolarised. Then r²SCAN relaxed it for up to about eight steps at one k-point, with the channel's inner planes held, and lined up the two sides by the potentials at their atoms. The insulator's edges are medians over 6 cells of the glass alone, which PET-MAD quenched and r²SCAN relaxed. They are from PBE0 with 1/ε∞ of exact exchange, in one snapshot of PET-MAD's zero-point and 300 K vibrations. The channel's edges are HSE06's at r²SCAN's lattice, with the valence edge raised as spin–orbit coupling raises r²SCAN's. The code is our DFT code, but for the channel's lattice and spin–orbit shift and the glass's ε∞, which are VASP's.", "check_against_measurements": {"summary": "This method failed its check, against internal photoemission from one group on 12 channels and photoemission from seven groups on silicon. Between channels, a change in the insulator's conduction edge over the channel's valence edge was 0.68 eV off (root mean square), where 0.5 was allowed and predicting no change gives 0.70. A change of insulator was 0.69 eV off for electrons, against 0.64, and 0.87 for holes, against 0.92. Without silica, both were about twice as far off as predicting no change. Against internal photoemission, the conduction edges of insulators other than silica lay 0.5 eV too low on silicon, on average, and 0.5 eV too high on germanium. Barriers for holes were 0.7 eV too high on average, and Al₂O₃'s and HfO₂'s on silicon 0.9 to 2.3 eV too high. Nine of the alloy channels weren't compared, SiGe among them. The channel's gap, which the barrier for electrons subtracts, is unchecked, as are the density, the permittivity and the bonds.", "properties": {}}, "caveats": ["The potential feels no long-range field, and it sets where the ions near the interface end up, and so the interface's dipole. Melting eight pairs again in r²SCAN moved their mean barriers by up to 0.7 eV, and the standard errors leave that out.", "A stack has a gap if r²SCAN gives it over 0.3 eV at its one k-point. The others are averaged in, and the mean is unsound if they are the majority.", "By our own rule, a cell is partly crystallised if its cations' strongest Bragg peak is over half a perfect crystal's. Glassy ones have 0.15 to 0.4 of it, and some lie between.", "The hybrid's gaps of these glasses can miss those of real films by about 2 eV either way. Silica's is 9.9 eV against a measured 8.9 (Afanas'ev and Stesmans, 2000)."], "this_stack": {"electron_barrier_ev": 1.971, "hole_barrier_ev": 2.13, "r2scan_gap_at_one_k_point_ev": 0.148}, "mean_of_all_stacks": {"electron_barrier_ev": 1.763, "hole_barrier_ev": 2.338, "percent_with_a_gap": 60.0}, "partly_crystallised": false, "strongest_bragg_peak_of_the_cations": 0.214, "mean_atom_of_the_channel_faces": {"bonds_to_insulator_anions": 2.812, "bonds_to_insulator_cations": 0.125, "bonds_along_the_face": 0.0, "share_with_under_four_bonds": 0.0}, "largest_force_left_ev_angstrom": 0.283, "quench_ps": 13.8, "structure_from_learned_potential": {"lattice_angstrom": [[11.81, 0.0, 0.0], [0.0, 11.81, 0.0], [0.0, 0.0, 34.709]], "sites_fractional": [["In", 0.9692, 0.9881, 0.4173], ["In", 0.2675, 0.2767, 0.4198], ["In", 0.98, 0.5046, 0.4265], ["In", 0.224, 0.7236, 0.4305], ["In", 0.5426, 0.001, 0.4349], ["In", 0.7485, 0.2697, 0.4296], ["In", 0.5381, 0.513, 0.4352], ["In", 0.7515, 0.7614, 0.4353], ["P", 0.1222, 0.3887, 0.3821], ["P", 0.391, 0.1241, 0.3887], ["P", 0.1272, 0.8745, 0.3858], ["P", 0.3801, 0.6256, 0.39], ["P", 0.6223, 0.3807, 0.382], ["P", 0.8679, 0.1383, 0.378], ["P", 0.6297, 0.8728, 0.3837], ["P", 0.8653, 0.635, 0.3823], ["In", 0.0051, 0.2545, 0.3398], ["In", 0.2561, 0.0047, 0.3438], ["In", 0.0002, 0.7501, 0.3412], ["In", 0.2568, 0.5078, 0.3419], ["In", 0.5008, 0.2491, 0.3413], ["In", 0.7482, 0.0002, 0.3402], ["In", 0.4979, 0.7507, 0.3432], ["In", 0.7509, 0.5033, 0.3403], ["P", 0.125, 0.125, 0.2977], ["P", 0.375, 0.375, 0.2977], ["P", 0.125, 0.625, 0.2977], ["P", 0.375, 0.875, 0.2977], ["P", 0.625, 0.125, 0.2977], ["P", 0.875, 0.375, 0.2977], ["P", 0.625, 0.625, 0.2977], ["P", 0.875, 0.875, 0.2977], ["In", 0.0, 0.0, 0.2552], ["In", 0.25, 0.25, 0.2552], ["In", 0.0, 0.5, 0.2552], ["In", 0.25, 0.75, 0.2552], ["In", 0.5, 0.0, 0.2552], ["In", 0.75, 0.25, 0.2552], ["In", 0.5, 0.5, 0.2552], ["In", 0.75, 0.75, 0.2552], ["P", 0.125, 0.375, 0.2127], ["P", 0.375, 0.125, 0.2127], ["P", 0.125, 0.875, 0.2127], ["P", 0.375, 0.625, 0.2127], ["P", 0.625, 0.375, 0.2127], ["P", 0.875, 0.125, 0.2127], ["P", 0.625, 0.875, 0.2127], ["P", 0.875, 0.625, 0.2127], ["In", 0.0, 0.25, 0.1701], ["In", 0.25, 0.0, 0.1701], ["In", 0.0, 0.75, 0.1701], ["In", 0.25, 0.5, 0.1701], ["In", 0.5, 0.25, 0.1701], ["In", 0.75, 0.0, 0.1701], ["In", 0.5, 0.75, 0.1701], ["In", 0.75, 0.5, 0.1701], ["P", 0.125, 0.125, 0.1276], ["P", 0.375, 0.375, 0.1276], ["P", 0.125, 0.625, 0.1276], ["P", 0.375, 0.875, 0.1276], ["P", 0.625, 0.125, 0.1276], ["P", 0.875, 0.375, 0.1276], ["P", 0.625, 0.625, 0.1276], ["P", 0.875, 0.875, 0.1276], ["In", 0.0013, 0.0023, 0.0849], ["In", 0.2545, 0.2437, 0.0821], ["In", 0.9973, 0.5084, 0.0848], ["In", 0.2444, 0.753, 0.0874], ["In", 0.5016, 0.0023, 0.0826], ["In", 0.7477, 0.2496, 0.0864], ["In", 0.4988, 0.5007, 0.0875], ["In", 0.7472, 0.7523, 0.0834], ["P", 0.1274, 0.383, 0.0426], ["P", 0.3833, 0.1251, 0.0362], ["P", 0.1298, 0.8766, 0.0452], ["P", 0.3688, 0.6261, 0.0486], ["P", 0.6164, 0.3721, 0.0484], ["P", 0.8619, 0.1152, 0.0469], ["P", 0.6235, 0.877, 0.0374], ["P", 0.8778, 0.6326, 0.0396], ["In", 0.9771, 0.2636, 0.0124], ["In", 0.2549, 0.9915, 0.9964], ["In", 0.9863, 0.7915, 0.9996], ["In", 0.2743, 0.4885, 0.0029], ["In", 0.5142, 0.2547, 0.9927], ["In", 0.7529, 0.9979, 0.9893], ["In", 0.4707, 0.7599, 0.0034], ["In", 0.7466, 0.4851, 0.0062], ["O", 0.205, 0.7009, 0.7082], ["O", 0.3667, 0.6625, 0.8844], ["O", 0.0051, 0.2443, 0.5228], ["Ge", 0.1922, 0.8291, 0.5866], ["O", 0.2181, 0.096, 0.5447], ["Ge", 0.9353, 0.1491, 0.5578], ["Ge", 0.7283, 0.556, 0.7246], ["Hf", 0.0201, 0.8712, 0.9034], ["O", 0.8878, 0.0261, 0.5371], ["O", 0.3031, 0.8758, 0.5549], ["Hf", 0.5827, 0.7932, 0.5171], ["O", 0.3047, 0.9748, 0.7117], ["O", 0.4351, 0.9179, 0.4738], ["Ge", 0.8087, 0.6476, 0.5596], ["O", 0.7004, 0.747, 0.5523], ["Ge", 0.3051, 0.4319, 0.627], ["O", 0.6366, 0.3798, 0.9589], ["O", 0.6832, 0.4104, 0.4656], ["Ge", 0.0702, 0.5504, 0.7566], ["Ge", 0.7272, 0.7204, 0.9418], ["O", 0.4358, 0.4702, 0.6057], ["O", 0.6676, 0.8953, 0.4798], ["O", 0.1287, 0.9807, 0.9435], ["N", 0.9449, 0.5781, 0.7994], ["O", 0.3741, 0.7766, 0.7595], ["Hf", 0.3953, 0.9858, 0.5227], ["O", 0.9741, 0.6927, 0.7365], ["Ge", 0.5085, 0.2579, 0.7968], ["Ge", 0.447, 0.0937, 0.9084], ["Ge", 0.8334, 0.9539, 0.7996], ["O", 0.6364, 0.0976, 0.5975], ["O", 0.6747, 0.0057, 0.6777], ["Ge", 0.2834, 0.1002, 0.8157], ["N", 0.1559, 0.1935, 0.4615], ["O", 0.4016, 0.4316, 0.9094], ["Hf", 0.9436, 0.206, 0.6583], ["N", 0.0354, 0.7066, 0.8782], ["O", 0.2162, 0.3854, 0.5918], ["Ge", 0.1871, 0.6693, 0.6599], ["O", 0.0981, 0.1277, 0.6716], ["O", 0.1578, 0.1697, 0.8093], ["O", 0.869, 0.8958, 0.8839], ["Hf", 0.001, 0.6052, 0.9254], ["O", 0.7567, 0.5243, 0.5362], ["O", 0.8283, 0.2362, 0.5753], ["O", 0.9244, 0.3317, 0.4483], ["O", 0.2367, 0.3334, 0.5202], ["Ge", 0.2511, 0.4299, 0.91], ["Ge", 0.8444, 0.446, 0.7967], ["N", 0.0377, 0.1859, 0.5963], ["O", 0.8443, 0.8456, 0.694], ["O", 0.3804, 0.1437, 0.4977], ["O", 0.1919, 0.3047, 0.9286], ["O", 0.6834, 0.7242, 0.8934], ["Ge", 0.0404, 0.2961, 0.9224], ["Ge", 0.7132, 0.5974, 0.8632], ["O", 0.0084, 0.4389, 0.9295], ["O", 0.4938, 0.2106, 0.9316], ["O", 0.3296, 0.0411, 0.9352], ["Hf", 0.709, 0.9496, 0.8932], ["Ge", 0.2943, 0.7129, 0.5263], ["O", 0.8594, 0.5667, 0.885], ["O", 0.7265, 0.2918, 0.89], ["Hf", 0.4101, 0.529, 0.857], ["O", 0.5818, 0.5454, 0.7233], ["N", 0.1273, 0.9507, 0.6097], ["O", 0.7916, 0.7004, 0.8314], ["O", 0.213, 0.5466, 0.9424], ["O", 0.3816, 0.1873, 0.7942], ["Hf", 0.0766, 0.3731, 0.562], ["Hf", 0.2854, 0.7204, 0.9317], ["N", 0.7512, 0.979, 0.7562], ["Ge", 0.9761, 0.7807, 0.6945], ["O", 0.0761, 0.884, 0.694], ["O", 0.3195, 0.0856, 0.8669], ["O", 0.9189, 0.8339, 0.7943], ["O", 0.3366, 0.3179, 0.6579], ["O", 0.8441, 0.3564, 0.984], ["O", 0.2468, 0.4633, 0.8613], ["O", 0.8995, 0.0907, 0.7006], ["Hf", 0.9184, 0.5225, 0.6437], ["O", 0.2655, 0.5671, 0.5059], ["O", 0.8277, 0.6155, 0.6077], ["Ge", 0.2861, 0.6636, 0.7482], ["Ge", 0.6534, 0.1228, 0.6468], ["O", 0.0153, 0.2562, 0.8758], ["Ge", 0.4856, 0.3695, 0.5716], ["O", 0.9279, 0.1038, 0.4649], ["Ge", 0.3604, 0.9242, 0.7541], ["O", 0.6723, 0.1609, 0.9864], ["O", 0.6578, 0.6131, 0.9685], ["O", 0.4697, 0.5545, 0.8041], ["O", 0.6985, 0.9575, 0.827], ["Ge", 0.8679, 0.7047, 0.7749], ["O", 0.6902, 0.8644, 0.9477], ["O", 0.6269, 0.3331, 0.5737], ["O", 0.3287, 0.8328, 0.9756], ["N", 0.5888, 0.5158, 0.8846], ["O", 0.5127, 0.1635, 0.6605], ["O", 0.0939, 0.7351, 0.9506], ["N", 0.6398, 0.6446, 0.4684], ["O", 0.0522, 0.4818, 0.5209], ["O", 0.91, 0.0635, 0.8181], ["Ge", 0.7981, 0.988, 0.7053], ["Hf", 0.1821, 0.9904, 0.6697], ["N", 0.958, 0.1982, 0.9518], ["O", 0.7539, 0.0779, 0.9232], ["O", 0.8724, 0.6943, 0.9511], ["O", 0.7386, 0.6804, 0.754], ["O", 0.6202, 0.1617, 0.7946], ["O", 0.4584, 0.4221, 0.5259], ["N", 0.9222, 0.9387, 0.9694], ["O", 0.282, 0.9665, 0.7953], ["O", 0.2155, 0.7744, 0.4875], ["Ge", 0.7431, 0.5354, 0.4859], ["O", 0.7959, 0.4443, 0.7494], ["Ge", 0.2431, 0.19, 0.5046], ["O", 0.5408, 0.9995, 0.8891], ["O", 0.9492, 0.3667, 0.6687], ["O", 0.6872, 0.1382, 0.5196], ["Ge", 0.0168, 0.0598, 0.9672], ["O", 0.2451, 0.78, 0.6343], ["O", 0.7991, 0.5685, 0.6825], ["O", 0.0949, 0.0008, 0.8732], ["O", 0.864, 0.894, 0.4518], ["O", 0.44, 0.7064, 0.5261], ["O", 0.7717, 0.2077, 0.6515], ["N", 0.7264, 0.4695, 0.8287], ["O", 0.4326, 0.646, 0.9576], ["O", 0.5332, 0.9339, 0.5447], ["Hf", 0.5227, 0.5008, 0.9445], ["Ge", 0.1603, 0.0905, 0.5926], ["Ge", 0.331, 0.4374, 0.5007], ["O", 0.2374, 0.8482, 0.8978], ["Ge", 0.6457, 0.3818, 0.8625], ["O", 0.4225, 0.4148, 0.9845], ["O", 0.1798, 0.6321, 0.7819], ["O", 0.0907, 0.623, 0.4507], ["Hf", 0.0031, 0.1969, 0.8251], ["Ge", 0.9306, 0.6509, 0.8475], ["O", 0.2334, 0.5327, 0.6542], ["O", 0.9869, 0.4537, 0.598], ["Ge", 0.0079, 0.2278, 0.4709], ["Hf", 0.7559, 0.2479, 0.9452], ["O", 0.0286, 0.6684, 0.6607], ["O", 0.4997, 0.9675, 0.7652], ["Hf", 0.0628, 0.6403, 0.5099], ["O", 0.9306, 0.3288, 0.8016], ["O", 0.5113, 0.354, 0.7595], ["O", 0.8786, 0.5769, 0.4703], ["O", 0.4187, 0.2394, 0.5842], ["Hf", 0.7809, 0.0225, 0.4888], ["N", 0.1711, 0.6986, 0.5597], ["O", 0.5172, 0.3255, 0.8423], ["O", 0.37, 0.4048, 0.453], ["O", 0.6882, 0.1069, 0.446], ["Ge", 0.4844, 0.5001, 0.7575], ["Ge", 0.6876, 0.1991, 0.5645], ["O", 0.3561, 0.5381, 0.736], ["Ge", 0.3955, 0.2022, 0.6328], ["O", 0.931, 0.7013, 0.5375], ["Ge", 0.625, 0.0174, 0.7824], ["Ge", 0.2256, 0.996, 0.8991], ["O", 0.1068, 0.1089, 0.0042], ["O", 0.2878, 0.0973, 0.6265]]}, "structure_after_r2scan": {"lattice_angstrom": [[11.81, 0.0, 0.0], [0.0, 11.81, 0.0], [0.0, 0.0, 34.709]], "sites_fractional": [["In", 0.9737, 0.9921, 0.4159], ["In", 0.2645, 0.271, 0.4203], ["In", 0.9853, 0.5044, 0.427], ["In", 0.2264, 0.7213, 0.432], ["In", 0.53, 0.009, 0.4284], ["In", 0.754, 0.2545, 0.4298], ["In", 0.5368, 0.4959, 0.4351], ["In", 0.7455, 0.7584, 0.4346], ["P", 0.1253, 0.3907, 0.3822], ["P", 0.3861, 0.1263, 0.3851], ["P", 0.1306, 0.8724, 0.386], ["P", 0.381, 0.6206, 0.3905], ["P", 0.6265, 0.373, 0.3809], ["P", 0.869, 0.1369, 0.3755], ["P", 0.6302, 0.8705, 0.3814], ["P", 0.8659, 0.6332, 0.3829], ["In", 0.0071, 0.2577, 0.3399], ["In", 0.2542, 0.0018, 0.343], ["In", 0.0004, 0.7508, 0.342], ["In", 0.2594, 0.509, 0.3419], ["In", 0.501, 0.2501, 0.3401], ["In", 0.7478, 0.9978, 0.3397], ["In", 0.4963, 0.7476, 0.3436], ["In", 0.7511, 0.5021, 0.3408], ["P", 0.125, 0.125, 0.2977], ["P", 0.375, 0.375, 0.2977], ["P", 0.125, 0.625, 0.2977], ["P", 0.375, 0.875, 0.2977], ["P", 0.625, 0.125, 0.2977], ["P", 0.875, 0.375, 0.2977], ["P", 0.625, 0.625, 0.2977], ["P", 0.875, 0.875, 0.2977], ["In", 0.0, 0.0, 0.2552], ["In", 0.25, 0.25, 0.2552], ["In", 0.0, 0.5, 0.2552], ["In", 0.25, 0.75, 0.2552], ["In", 0.5, 0.0, 0.2552], ["In", 0.75, 0.25, 0.2552], ["In", 0.5, 0.5, 0.2552], ["In", 0.75, 0.75, 0.2552], ["P", 0.125, 0.375, 0.2127], ["P", 0.375, 0.125, 0.2127], ["P", 0.125, 0.875, 0.2127], ["P", 0.375, 0.625, 0.2127], ["P", 0.625, 0.375, 0.2127], ["P", 0.875, 0.125, 0.2127], ["P", 0.625, 0.875, 0.2127], ["P", 0.875, 0.625, 0.2127], ["In", 0.0, 0.25, 0.1701], ["In", 0.25, 0.0, 0.1701], ["In", 0.0, 0.75, 0.1701], ["In", 0.25, 0.5, 0.1701], ["In", 0.5, 0.25, 0.1701], ["In", 0.75, 0.0, 0.1701], ["In", 0.5, 0.75, 0.1701], ["In", 0.75, 0.5, 0.1701], ["P", 0.125, 0.125, 0.1276], ["P", 0.375, 0.375, 0.1276], ["P", 0.125, 0.625, 0.1276], ["P", 0.375, 0.875, 0.1276], ["P", 0.625, 0.125, 0.1276], ["P", 0.875, 0.375, 0.1276], ["P", 0.625, 0.625, 0.1276], ["P", 0.875, 0.875, 0.1276], ["In", 0.0023, 0.0011, 0.0845], ["In", 0.2541, 0.2435, 0.0818], ["In", 0.9981, 0.507, 0.0845], ["In", 0.2462, 0.7511, 0.0871], ["In", 0.5018, 0.0015, 0.0819], ["In", 0.7476, 0.2492, 0.0859], ["In", 0.4999, 0.4995, 0.0869], ["In", 0.7477, 0.7509, 0.0829], ["P", 0.1252, 0.3805, 0.0416], ["P", 0.382, 0.1237, 0.0355], ["P", 0.1324, 0.8761, 0.0443], ["P", 0.3684, 0.6232, 0.047], ["P", 0.614, 0.3681, 0.0468], ["P", 0.8594, 0.1109, 0.0459], ["P", 0.622, 0.8732, 0.0363], ["P", 0.8774, 0.6299, 0.039], ["In", 0.9745, 0.2595, 0.0114], ["In", 0.2549, 0.9901, 0.9945], ["In", 0.9876, 0.7882, 0.9996], ["In", 0.2726, 0.4854, 0.0015], ["In", 0.5124, 0.2487, 0.9906], ["In", 0.7513, 0.9908, 0.9875], ["In", 0.4692, 0.7557, 0.0012], ["In", 0.7459, 0.4815, 0.0052], ["O", 0.2068, 0.684, 0.7052], ["O", 0.3641, 0.662, 0.8825], ["O", 0.9984, 0.2324, 0.5209], ["Ge", 0.1848, 0.798, 0.5831], ["O", 0.2062, 0.0618, 0.5385], ["Ge", 0.9371, 0.1281, 0.5538], ["Ge", 0.7308, 0.5326, 0.7265], ["Hf", 0.0178, 0.8646, 0.9021], ["O", 0.8944, 0.0062, 0.5315], ["O", 0.3054, 0.8379, 0.5558], ["Hf", 0.5822, 0.7604, 0.516], ["O", 0.292, 0.9506, 0.7088], ["O", 0.4409, 0.8901, 0.4571], ["Ge", 0.7869, 0.6146, 0.5635], ["O", 0.6817, 0.7166, 0.5573], ["Ge", 0.3072, 0.4066, 0.6276], ["O", 0.6341, 0.3723, 0.9567], ["O", 0.6868, 0.3932, 0.4637], ["Ge", 0.0701, 0.5284, 0.7591], ["Ge", 0.7258, 0.7125, 0.9398], ["O", 0.4433, 0.441, 0.6094], ["O", 0.6877, 0.8622, 0.4836], ["O", 0.1224, 0.9782, 0.9405], ["N", 0.9478, 0.5556, 0.8004], ["O", 0.3703, 0.7608, 0.7576], ["Hf", 0.3685, 0.9297, 0.5071], ["O", 0.9738, 0.6666, 0.7374], ["Ge", 0.5089, 0.2401, 0.7951], ["Ge", 0.4443, 0.0858, 0.9064], ["Ge", 0.8287, 0.935, 0.797], ["O", 0.6334, 0.0613, 0.5942], ["O", 0.6638, 0.9622, 0.6734], ["Ge", 0.2809, 0.0878, 0.8129], ["N", 0.1471, 0.18, 0.4581], ["O", 0.3992, 0.4275, 0.9077], ["Hf", 0.9284, 0.1683, 0.6522], ["N", 0.0344, 0.6962, 0.8787], ["O", 0.227, 0.379, 0.5873], ["Ge", 0.1795, 0.6355, 0.6592], ["O", 0.0852, 0.0985, 0.6672], ["O", 0.1548, 0.1562, 0.8057], ["O", 0.8676, 0.8888, 0.8819], ["Hf", 0.001, 0.5986, 0.9268], ["O", 0.7429, 0.4978, 0.5351], ["O", 0.829, 0.2044, 0.5767], ["O", 0.9274, 0.3302, 0.4449], ["O", 0.2445, 0.3029, 0.5177], ["Ge", 0.249, 0.4242, 0.9093], ["Ge", 0.8461, 0.4231, 0.7984], ["N", 0.0427, 0.1625, 0.5913], ["O", 0.8334, 0.8054, 0.6921], ["O", 0.3615, 0.0952, 0.4868], ["O", 0.1929, 0.2994, 0.9292], ["O", 0.6849, 0.7125, 0.8912], ["Ge", 0.0412, 0.2889, 0.9225], ["Ge", 0.7152, 0.5839, 0.8627], ["O", 0.0096, 0.4318, 0.9283], ["O", 0.4928, 0.2027, 0.9292], ["O", 0.3242, 0.038, 0.9329], ["Hf", 0.707, 0.9419, 0.8917], ["Ge", 0.2929, 0.6865, 0.524], ["O", 0.859, 0.552, 0.8853], ["O", 0.7259, 0.2834, 0.8889], ["Hf", 0.4054, 0.5267, 0.8561], ["O", 0.5847, 0.5249, 0.7224], ["N", 0.1209, 0.9202, 0.6059], ["O", 0.7992, 0.6852, 0.8304], ["O", 0.2112, 0.5435, 0.9408], ["O", 0.3797, 0.1737, 0.7912], ["Hf", 0.0812, 0.3512, 0.5633], ["Hf", 0.2827, 0.7173, 0.93], ["N", 0.746, 0.9557, 0.753], ["Ge", 0.9672, 0.7446, 0.6935], ["O", 0.0644, 0.85, 0.6874], ["O", 0.3169, 0.0747, 0.864], ["O", 0.9184, 0.819, 0.7902], ["O", 0.3247, 0.283, 0.655], ["O", 0.8418, 0.3522, 0.9825], ["O", 0.2436, 0.4587, 0.8605], ["O", 0.8893, 0.046, 0.6918], ["Hf", 0.9097, 0.4878, 0.6437], ["O", 0.2678, 0.5463, 0.4995], ["O", 0.8036, 0.5696, 0.6101], ["Ge", 0.2845, 0.6461, 0.746], ["Ge", 0.6414, 0.0825, 0.6444], ["O", 0.0247, 0.2464, 0.8758], ["Ge", 0.4868, 0.3448, 0.573], ["O", 0.9123, 0.1085, 0.4614], ["Ge", 0.355, 0.9076, 0.7512], ["O", 0.6691, 0.1533, 0.9845], ["O", 0.6563, 0.6057, 0.9666], ["O", 0.4653, 0.5392, 0.8027], ["O", 0.6938, 0.9406, 0.8243], ["Ge", 0.8676, 0.6837, 0.7767], ["O", 0.6867, 0.856, 0.9452], ["O", 0.6275, 0.3047, 0.5742], ["O", 0.3281, 0.8308, 0.9728], ["N", 0.5852, 0.5055, 0.8828], ["O", 0.5016, 0.1254, 0.6569], ["O", 0.093, 0.7315, 0.9501], ["N", 0.6421, 0.6263, 0.466], ["O", 0.0562, 0.4489, 0.5186], ["O", 0.9044, 0.0464, 0.8146], ["Ge", 0.7869, 0.948, 0.7018], ["Hf", 0.1694, 0.9628, 0.667], ["N", 0.9541, 0.1921, 0.9507], ["O", 0.7514, 0.0704, 0.9212], ["O", 0.8703, 0.6882, 0.9498], ["O", 0.7389, 0.6563, 0.7556], ["O", 0.6182, 0.1421, 0.7903], ["O", 0.4594, 0.4041, 0.5278], ["N", 0.9205, 0.9313, 0.9677], ["O", 0.2808, 0.9535, 0.7926], ["O", 0.2656, 0.7882, 0.4852], ["Ge", 0.7428, 0.5171, 0.4853], ["O", 0.7975, 0.4196, 0.7508], ["Ge", 0.237, 0.1608, 0.5008], ["O", 0.5378, 0.9904, 0.8872], ["O", 0.9316, 0.3284, 0.6627], ["O", 0.6899, 0.1209, 0.5183], ["Ge", 0.0136, 0.0544, 0.9666], ["O", 0.2334, 0.7334, 0.6278], ["O", 0.8094, 0.5476, 0.6859], ["O", 0.0886, 0.9989, 0.87], ["O", 0.8639, 0.8925, 0.4451], ["O", 0.4397, 0.6719, 0.5236], ["O", 0.7545, 0.1735, 0.6496], ["N", 0.7258, 0.4566, 0.8284], ["O", 0.4316, 0.6422, 0.9553], ["O", 0.5106, 0.9043, 0.5316], ["Hf", 0.5207, 0.4944, 0.9436], ["Ge", 0.1584, 0.0579, 0.588], ["Ge", 0.3347, 0.4156, 0.501], ["O", 0.228, 0.8446, 0.896], ["Ge", 0.6414, 0.3701, 0.8614], ["O", 0.4195, 0.4093, 0.9828], ["O", 0.1804, 0.616, 0.7805], ["O", 0.0871, 0.632, 0.4546], ["Hf", 0.0045, 0.1717, 0.8274], ["Ge", 0.9353, 0.6309, 0.8482], ["O", 0.2316, 0.4993, 0.6568], ["O", 0.0014, 0.4461, 0.5978], ["Ge", 0.0035, 0.2249, 0.4695], ["Hf", 0.7539, 0.2414, 0.9441], ["O", 0.0225, 0.6302, 0.661], ["O", 0.4953, 0.9561, 0.758], ["Hf", 0.0344, 0.6081, 0.5122], ["O", 0.9284, 0.3033, 0.8039], ["O", 0.5104, 0.3378, 0.7582], ["O", 0.8834, 0.5591, 0.4738], ["O", 0.4145, 0.215, 0.5819], ["Hf", 0.7778, 0.0061, 0.4865], ["N", 0.1561, 0.6797, 0.5503], ["O", 0.5195, 0.3037, 0.8409], ["O", 0.3784, 0.3847, 0.4529], ["O", 0.6812, 0.0924, 0.4434], ["Ge", 0.4841, 0.4838, 0.7563], ["Ge", 0.6867, 0.1705, 0.5649], ["O", 0.3582, 0.5231, 0.7334], ["Ge", 0.3871, 0.1704, 0.6295], ["O", 0.9118, 0.6691, 0.544], ["Ge", 0.6202, 0.9971, 0.7791], ["Ge", 0.2194, 0.9932, 0.8969], ["O", 0.1076, 0.1053, 0.002], ["O", 0.2802, 0.0665, 0.6222]]}, "definitions": "The barrier for holes is the channel's valence edge less the insulator's, and that for electrons is the insulator's conduction edge less the channel's. By our own rule, the glass's valence edge passes over one filled level for every 20 anions, which in oxides usually puts it 0.2 to 0.7 eV under the highest, and with nitrogen can put it further. Its conduction edge passes over up to as many empty levels that are spread over fewer than ten atoms.", "run_times": ["r²SCAN and HSE06 on the channel's crystal in our DFT code (8 atoms): 28 s on 16 vCPUs (AMD EPYC).", "melt, quench and vibrations of the glass with PET-MAD, 6 runs (116 atoms): 2,108 to 3,482 s each on 4 vCPUs (AMD EPYC).", "r²SCAN relaxation of the glass in our DFT code, 6 runs (116 atoms): 373 to 1,327 s each on 16 vCPUs (AMD EPYC, Intel Xeon).", "levels of the glass in our DFT code, once with HSE06 and twice with dielectric-dependent PBE0, 6 runs (116 atoms): 605 to 1,160 s each on 16 vCPUs (AMD EPYC, Intel Xeon).", "melt and quench of the insulator on the channel with PET-MAD, 10 runs (253 atoms): 965 to 2,109 s each on 16 vCPUs (AMD EPYC).", "r²SCAN relaxation of the stack in our DFT code, 10 runs (253 atoms): 334 to 861 s each on 16 vCPUs (AMD EPYC, Intel Xeon)."]}